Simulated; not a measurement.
{"formula": "KNaEuTaO5", "space_group": "P4/nmm", "property": "band gap", "method": {"name": "HSE06, without phonons or spin–orbit coupling", "program": "dft", "known_error": "We have no test on trivalent europium, whose empty 4f level may set the gap, and in our tests on three chalcogenides of divalent europium, whose gaps start from 4f levels, HSE06 was 1 to 1.5 eV narrower than the measured gap."}, "notes": ["Spin–orbit coupling, which is left out, splits a partly filled f shell, and may change this gap markedly.", "The remaining notes are on the crystal's structure and ground state.", "r²SCAN puts Eu's filled 4f levels too high, which narrows the gap of a compound of divalent Eu or closes it, and its volume can be 5% too small. It also binds trivalent Eu too weakly, by about 0.6 eV for each Eu atom beyond its usual error, in our test against measurement.", "r²SCAN can choose the wrong magnetic order, or give one to a crystal that really has none."], "caution": "The crystal's structure or ground state is in some doubt; see the notes after the results.", "structure": {"origin_choice": 2, "cell": {"a": 5.683, "c": 8.214}, "sites": [["K", "2a", 0.75, 0.25, 0], ["Na", "2c", 0.25, 0.25, 0.242], ["Eu", "2b", 0.75, 0.25, 0.5], ["Ta", "2c", 0.25, 0.25, 0.7404], ["O", "2c", 0.25, 0.25, 0.9649], ["O", "8j", 0.0185, 0.0185, 0.6693]], "relaxed_in": "r²SCAN", "starting_structure": "a measured one from the Crystallography Open Database"}, "values": {"band_gap_eV": 3.52, "gap_type": "indirect", "valence_top_at": "R", "conduction_bottom_at": "A", "least_direct_gap_eV": 3.58, "least_direct_gap_at": "R", "band_gap_with_spin_orbit_eV": null}, "ground_state": {"method": "r²SCAN", "program": "dft", "energy_above_hull_meV_per_atom": 0, "band_gap_eV": 0.82, "band_gap_with_spin_orbit_eV": 0.78, "magnetic_order": "antiferromagnetic"}, "notes_on_the_results": {"notes": ["HSE06 with spin–orbit coupling isn't set up here for magnets. The change that the coupling makes in r²SCAN would leave a gap of 3.48 eV, but what it does to this partly filled shell there needn't hold in HSE06.", "The remaining notes are on the crystal's structure and ground state.", "Its Eu has a moment of about 6 μB, which marks it as trivalent, or nearly so. The real trivalent ion has no moment in its ground state, since its orbital moment, which is left out here, cancels its spin. r²SCAN also puts its one empty majority-spin 4f level at or just above the Fermi level, which closes any real gap or makes it far too narrow."]}, "run_times": {"this_property": ["HSE06 single point with band energies (18 atoms, 32 k-points, bands at 1 k-point, spin-polarised): 68 s on 16 vCPUs (AMD EPYC)."]}}